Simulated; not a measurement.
{"formula": "CH7N7O4", "space_group": "P-1", "property": "spin–orbit splittings at the band edges", "method": {"name": "r²SCAN with spin–orbit coupling", "program": "dft", "known_error": "In our tests on 11 semiconductors with no atom heavier than tellurium, r²SCAN's split-off energies were typically 5% under the measured ones (in Carrier and Wei, arXiv:cond-mat/0403409), while its gaps are usually too narrow, and its spin splittings have had only one test against measurement (Sakano et al., arXiv:1205.3005)."}, "notes": ["The bands, and so the gap, were made self-consistent with spin–orbit coupling, with no atom moved.", "The crystal has an inversion, which with time reversal keeps every level twofold, so no band's spins are split.", "Coordinates of k are in the reciprocal axes of the conventional cell.", "The remaining notes are on the crystal's structure and ground state.", "In a crystal of molecules, the gap in r²SCAN+rVV10 was typically 35 to 45% narrower than by G₀W₀ in our tests."], "values": {"r²SCAN_gap_without_the_coupling_eV": 2.54, "r²SCAN_gap_with_the_coupling_eV": 2.54, "valence_top_at": "zone-boundary point k = (0.5, 0, 0)", "conduction_bottom_at": "zone-boundary point k = (0.5, −0.5, 0)", "valence_spin_splitting_meV": 0, "valence_spin_splitting_coefficient_α_eV_Å": 0, "conduction_spin_splitting_meV": 0, "conduction_spin_splitting_coefficient_α_eV_Å": 0}, "structure": {"cell": {"a": 6.975, "b": 7.089, "c": 8.273, "alpha": 106.44, "beta": 94.42, "gamma": 117.6}, "sites": [["C", "2i", 0.1842, 0.2622, 0.05], ["H", "2i", 0.0591, 0.7423, 0.83], ["H", "2i", 0.1041, 0.7498, 0.0418], ["H", "2i", 0.1616, 0.2444, 0.8005], ["H", "2i", 0.2458, 0.2757, 0.2998], ["H", "2i", 0.3944, 0.244, 0.8983], ["H", "2i", 0.3769, 0.5883, 0.7194], ["H", "2i", 0.4891, 0.1323, 0.2082], ["O", "2i", 0.1391, 0.2626, 0.5155], ["O", "2i", 0.1543, 0.7602, 0.6208], ["O", "2i", 0.3647, 0.8009, 0.1977], ["O", "2i", 0.4227, 0.7445, 0.4364], ["N", "2i", 0.0005, 0.2741, 0.0639], ["N", "2i", 0.0479, 0.7549, 0.4923], ["N", "2i", 0.1168, 0.7708, 0.3452], ["N", "2i", 0.2512, 0.2468, 0.9039], ["N", "2i", 0.3132, 0.7727, 0.3337], ["N", "2i", 0.3003, 0.2663, 0.1885], ["N", "2i", 0.4985, 0.731, 0.8175]], "relaxed_in": "r²SCAN+rVV10", "starting_structure": "a measured one from the Crystallography Open Database"}, "ground_state": {"method": "r²SCAN+rVV10", "program": "dft", "energy_above_hull_meV_per_atom": 482, "magnetic_order": "none"}, "notes_on_the_results": {"notes": ["Without the coupling, neither edge is a threefold level that lies clear of the other bands, so no split-off energy is given.", "The remaining notes are on the crystal's structure and ground state.", "Its volume ends 8% smaller than in the measured structure from which it began. The calculation leaves out thermal and zero-point expansion."]}, "run_times": {"this_property": ["r²SCAN single point, 2 runs (38 atoms): 7 s (32 k-points) and 14 s (120 k-points) on 16 vCPUs (AMD EPYC).", "r²SCAN single point with band energies, 2 runs (38 atoms, 32 k-points): 9 s (bands at 38 k-points) and 13 s (bands at 126 k-points) on 16 vCPUs (AMD EPYC).", "r²SCAN+SOC single point with band energies (38 atoms, 32 k-points, with a search for the band edges over many further k-points): 46 s on 16 vCPUs (Intel Xeon).", "Together these used 24 vCPU-minutes."]}}